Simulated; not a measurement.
{"formula": "Y2ScAg", "space_group": "P4mm", "property": "relaxed structure and formation energy", "method": {"name": "r²SCAN", "program": "dft", "known_error": "On alloys and other crystals with few anions or none in our tests, it missed measured formation enthalpies by 0.05 eV per atom and volumes by 1.5% on average. Its competing phases and elements may have used any of our builds. Put on one zero, their energies agreed within 0.13 meV per atom in nine of ten, but about one magnetic run in fifty ended in another state."}, "notes": ["A learned potential took the relaxation's first steps, and DFT finished it. No distortion of lower symmetry was looked for, except any that an order of spins or orbitals brings, so the crystal may be unstable against one.", "The hull is built from a list of measured and predicted phases of these elements, in the same method. Most of those were relaxed by a learned potential and then loosely by DFT, which in a few left the potential's cell as it was.", "In our tests the cohesive energies of 22 transition metals missed by 0.4 eV per atom on average, and a compound carries its elements' errors in proportion.", "The states at the Fermi level are averaged over about 0.1 eV.", "A label such as Y1 counts that element's sites, in the structure's order.", "The formation energy is relative to hcp Y (ferromagnetic in r²SCAN, unlike the real metal; the moments lower that metal by about 40 meV per Y atom), hcp Sc (ferromagnetic in r²SCAN, unlike the real metal; the moments lower that metal by about 40 meV per Sc atom) and fcc Ag.", "Our list of phases has no other structure of this formula, so none was compared.", "r²SCAN can give a metal moments that are too large, or that the real one lacks, and can choose the wrong order."], "caution": "Some of these results are doubtful; see the notes after them.", "structure": {"cell": {"a": 3.53, "c": 8.532}, "sites": [["Y", "1a", 0, 0, 0], ["Y", "1b", 0.5, 0.5, 0.3097], ["Sc", "1a", 0, 0, 0.5877], ["Ag", "1b", 0.5, 0.5, 0.7681]], "relaxed_in": "r²SCAN", "before_relaxation": {"source": "a calculated one from the Alexandria database", "space_group": "P4mm", "cell": {"a": 3.489, "c": 8.694}, "sites": [["Y", "1a", 0, 0, 0], ["Y", "1b", 0.5, 0.5, 0.3036], ["Sc", "1a", 0, 0, 0.5783], ["Ag", "1b", 0.5, 0.5, 0.7633]]}}, "values": {"formation_energy_eV_per_atom": -0.096, "energy_above_hull_meV_per_atom": 70, "cohesive_energy_eV_per_atom": 3.88, "band_gap_eV": 0.0, "states_at_fermi_level_per_eV_per_atom": 0.95, "unenhanced_sommerfeld_coefficient_mJ_per_K2_per_mol_of_atoms": 2.24, "density_g_per_cm3": 5.16, "volume_Å3_per_atom": 26.58, "magnetic_order": "antiferromagnetic", "kind_of_order_is_decided_in_this_method": true, "net_moment_μB_per_formula_unit": 0.0, "dimensions_of_bonding": 3, "is_polar": true, "nearest_neighbours_Å": {"Sc–Ag": 2.93, "Y–Ag": 3.19, "Y–Sc": 3.44}, "neighbours": {"Y1": "4 Ag at 3.19 Å, 1 Sc at 3.52 Å and 8 Y (4 at 3.53 and 4 at 3.64 Å)", "Y2": "4 Sc at 3.44 Å and 8 Y (4 at 3.53 and 4 at 3.64 Å)", "Sc": "4 Ag at 2.93 Å, 5 Y (4 at 3.44 and 1 at 3.52 Å) and 4 Sc at 3.53 Å", "Ag": "4 Sc at 2.93 Å, 4 Y at 3.19 Å and 4 Ag at 3.53 Å"}, "lowest_mixture_of_other_formulas": [{"formula": "Y2Ag", "space_group": "Pnma", "share_of_atoms": 0.75, "formation_energy_eV_per_atom": -0.221, "structure_is_by_analogy": true}, {"formula": "Sc", "share_of_atoms": 0.25}], "energy_above_that_mixture_meV_per_atom": 70}, "notes_on_the_results": {"notes": ["In its magnetic order, a distortion strains the crystal by up to 0.3%, which is averaged out in the structure that is given."]}, "run_times": {"relaxation_and_ground_state": ["The learned potential PET-MAD, first guess at the structure, which DFT may not use (4 atoms): 16 s on 4 vCPUs (Intel Xeon).", "r²SCAN single point, 6 runs: from 13 s (4 atoms, 384 k-points, light settings) to 2.0 min (8 atoms, 256 k-points, spin-polarised, light settings) on 4 vCPUs (Intel Xeon), summing to 4.6 min.", "r²SCAN single point, 2 runs (8 atoms, 192 k-points, spin-polarised, light settings): 25 to 32 s each on 16 vCPUs (Intel Xeon).", "r²SCAN relaxation, 2 runs (4 atoms, 384 k-points, spin-polarised, 7 steps): 1.8 to 2.4 min each on 4 vCPUs (Intel Xeon).", "r²SCAN relaxation, 4 runs (spin-polarised): from 38 s (8 atoms, 192 k-points, 5 steps) to 2.6 min (8 atoms, 980 k-points, 5 steps) on 16 vCPUs (Intel Xeon), summing to 5.1 min.", "r²SCAN single point, 2 runs (spin-polarised, light settings): 93 s (4 atoms, 384 k-points) and 2.2 min (8 atoms, 192 k-points) on 4 vCPUs (Intel Xeon).", "r²SCAN single point with band energies (8 atoms, 980 k-points, bands at 306 k-points, spin-polarised): 3.4 min on 16 vCPUs (Intel Xeon).", "Together these used 3.4 vCPU-hours."]}}